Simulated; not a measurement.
{"subject": "Diffusion of one In adatom on Au(111)", "series": ["Adatoms on Au(111), in which the adatom changes", "In adatoms on metals' close-packed faces, in which the substrate's metal changes"], "substrate": "The cell has Au₆₄ and one adatom, in 11.60 × 11.60 Å at 60°, and is 22.6 Å high. It was cut from the fcc crystal (a = 4.101 Å in r²SCAN+rVV10), with close-packed rows along x, and its lowest 32 atoms are held. The clean slab was relaxed in each semilocal method, also from one random shake, which found nothing lower by over 0.02 eV. No other reconstruction was tried, whatever the real face does.", "method": {"r²SCAN+rVV10": "Plane-wave PAW in the DFT code, with a cutoff of 450 eV (the middle of a smooth one), 3 × 3 k-points centred on Γ, Gaussian smearing of 0.15 eV extrapolated to zero, and a dipole correction. Sites and saddles were run without spin, unless a test of each found a lower magnetic state. Each site and saddle is converged to 0.03 eV/Å on DFT's own forces, and each saddle's DFT curvature along its path is negative or nearly zero, unless a doubt says otherwise. Forces had an SCF tolerance of 1e-6 eV an atom, which is looser than the default. Each energy had the default, and the program's search for lower electronic states.", "PBEsol": "Converged in the same way at its own lattice constant (-0.4%), with a cutoff of 420 eV. Its points began at r²SCAN+rVV10's, and it had no search of its own for other sites or paths.", "RPBE": "Converged in the same way at its own lattice constant (+2.4%), with a cutoff of 420 eV. Its points began at r²SCAN+rVV10's, and it had no search of its own for other sites or paths.", "search": "The learned potential PET-MAD-S v1.6.0, corrected to this case's 34 r²SCAN+rVV10 points, proposed the structures. From 6 unlike places it found 2 sites and traced 1 path between sites, and 4 exchanges with one surface atom, of which DFT followed the lowest if it came within about 0.6 eV of the hops. Every energy here is DFT's, but which sites a saddle joins, and the stability of each point in other directions, rest on that corrected potential.", "left_out": "The energies have no zero-point or thermal part, and no spin–orbit coupling. The cell is neutral, and the surface has no defects but those named."}, "known_errors": ["Against 87 measured barriers on flat faces, mostly of metals, r²SCAN+rVV10's median error is 26% (0.08 eV), more often too high than too low, which misses our mark of 20%. Between cases that share an adatom or a substrate and differ by over 0.1 eV, it has the right order in 169 of 186 pairs, with a mean error of 47% of the mean difference. The measurements have errors too, and those of different laboratories sometimes differ severalfold. On the 67 that all three have, the median errors are 25% in r²SCAN+rVV10, 26% in PBEsol and 19% in RPBE.", "Against 26 measured adsorption energies of metal atoms, nearly all on metals, r²SCAN+rVV10's median error is 26% (0.53 eV; always guessing the measured median gives 15%), and it binds too strongly in 21. That misses our mark of 10%.", "A harder search from other starts, begun on another potential, was made for 24 random cases of this sort. It changed none of 31 barriers by over 0.03 eV, and 2 more had a value in only one of the searches. Rearranged structures are only met by chance, and it met one over 0.1 eV below the usual search's lowest in 1 of those cases. In one its lowest site was 1.6 eV (20%) higher.", "In 15 random cases on flat metals, two more layers with a finer k-mesh and more vacuum changed barriers by a mean of 0.01 eV (2% of their mean size) and at most 0.03 eV, and adsorption energies by a mean of 0.04 eV (1% or less of their mean size) and at most 0.14 eV. In 1 case the larger cell gave no barrier. In one more the two cells' lowest sites were unlike structures, 2.8 eV apart.", "In 11 random cases on flat metals, a wider cell changed barriers by a mean of 0.01 eV (3% of their mean size) and at most 0.07 eV, and adsorption energies by a mean of 0.04 eV (1% of their mean size) and at most 0.11 eV. In one more the two cells' lowest sites were unlike structures, 1.1 eV apart."], "meanings": "An adsorption energy is from the clean slab and the free atom, and is negative where the atom binds. A barrier for hopping is the highest saddle on the lowest route that was found from the adatom's lowest site to a copy of it, less that site's energy. A structure counts as rearranged, and not as a site, if an atom of the slab has left its place, or if the adatom lies over 2 Å below where it would touch the slab from above (by covalent radii). In an exchange the adatom takes a surface atom's place, and that atom becomes the adatom. Its barrier also counts from the lowest site.", "energies_eV": {"barrier for hopping, in the easiest direction": {"r²SCAN+rVV10": 0.061, "PBEsol": 0.068, "RPBE": 0.036}, "barrier for exchange with a surface atom": {"r²SCAN+rVV10": 0.682, "PBEsol": 0.797, "RPBE": 0.439}, "adsorption energy": {"r²SCAN+rVV10": -2.97, "PBEsol": -2.996, "RPBE": -2.226}}, "agreement_between_methods": ["The barrier for hopping spans 0.032 eV among these 3 methods, or 58% of their mean size.", "The adsorption energy spans 0.770 eV among these 3 methods, or 28% of their mean size.", "Of the easiest hop and exchange, the easiest hop is lower in r²SCAN+rVV10, PBEsol and RPBE.", "They agree on the sign of each energy that more than one of them gives."], "rates_per_second": {"about": "At 25, 100, 250 and 400 °C, for crossing one copy of that saddle from the site that its barrier counts from, by transition-state theory with no tunnelling or recrossing. Every method takes r²SCAN+rVV10's prefactors, which treat the adatom alone, on a held slab, as a quantum harmonic oscillator. The prefactors haven't been checked against measurements, and an error of 0.1 eV in a barrier changes a rate 49-fold at 25 °C and 5.6-fold at 400 °C.", "hopping, in the easiest direction": {"prefactor": "1.1e12, 1.1e12, 1.1e12, 1.1e12 (from vibrations of 1.4, 1.4 and 3.0 THz at the site, and 1.8 and 3.0 THz across the saddle)", "note": "The barrier is under 3 kT from 25 °C in r²SCAN+rVV10, PBEsol and RPBE. The motion is then no longer by separate hops, and the rate is only a scale.", "r²SCAN+rVV10": "9.8e10, 1.6e11, 2.7e11, 3.7e11", "PBEsol": "7.5e10, 1.3e11, 2.3e11, 3.3e11", "RPBE": "2.6e11, 3.4e11, 4.7e11, 5.7e11", "fastest_over_slowest": "3.5, 2.7, 2, 1.7"}, "exchange with a surface atom": {"prefactor": "1.1e12, 1.1e12, 1.1e12, 1.1e12 (assumed to be that for hopping in the easiest direction, so these rates may be tenfold off or more)", "r²SCAN+rVV10": "3.1e0, 6.5e2, 2.8e5, 8.2e6", "PBEsol": "3.5e-2, 1.8e1, 2.2e4, 1.1e6", "RPBE": "4.0e4, 1.2e6, 6.2e7, 5.4e8", "fastest_over_slowest": "1.1e6, 6.8e4, 2.8e3, 4.8e2"}}, "routes_in_r²SCAN+rVV10": {"barrier for hopping, in the easiest direction": "Routes of this height span the whole plane. On the corrected potential one of them has 2 moves, of 1.7 and 1.7 Å, and advances by (-1.4, -2.5) Å.", "barrier for exchange with a surface atom": "On the corrected potential the Au atom that is pushed out ends 3.5 Å from where the adatom was."}, "sites_and_saddles_in_r²SCAN+rVV10": {"lowest site": {"place": "an fcc hollow (above no atom of the second layer)", "nearest_neighbours_A": "3 Au at 2.83", "height_over_the_clean_slab's_outermost_atom_A": 2.27, "most_displaced_atom_of_the_slab": "Au, by 0.06 Å", "adatom's_Bader_charge_e": 0.59, "adatom's_Hirshfeld_moment_muB": 0.0, "change_in_the_work_function_eV": -0.41, "atoms_around_the_adatom_A": "In 0.00 0.00 0.00; Au -1.49 -0.86 -2.25; Au 0.00 1.73 -2.25; Au 1.50 -0.86 -2.25; Au -2.90 1.68 -2.27; Au 0.00 -3.35 -2.27; Au 2.90 1.67 -2.27"}, "saddle of the hop": {"energy_over_the_lowest_site_eV": 0.061, "place": "a bridge", "nearest_neighbours_A": "2 Au at 2.78, 1 Au at 3.31", "height_over_the_clean_slab's_outermost_atom_A": 2.31, "most_displaced_atom_of_the_slab": "Au, by 0.09 Å", "adatom's_Bader_charge_e": 0.59, "adatom's_Hirshfeld_moment_muB": 0.0, "change_in_the_work_function_eV": -0.44, "adatom's_rough_share_of_the_motion_along_the_path": 0.96, "atoms_around_the_adatom_A": "In 0.00 0.00 0.00; Au 0.83 1.30 -2.31; Au -0.71 -1.37 -2.31; Au -2.10 1.21 -2.26; Au 2.21 -1.28 -2.27; Au -0.68 3.75 -2.31; Au -3.59 -1.29 -2.31"}, "saddle of the exchange": {"energy_over_the_lowest_site_eV": 0.682, "nearest_neighbours_A": "1 Au at 2.57, 1 Au at 2.68, 1 Au at 2.73", "height_over_the_clean_slab's_outermost_atom_A": 1.89, "most_displaced_atom_of_the_slab": "Au, by 1.97 Å, with its neighbours 1 In at 2.57, 1 Au at 2.62, 1 Au at 2.74 Å", "adatom's_Bader_charge_e": 0.7, "adatom's_Hirshfeld_moment_muB": 0.0, "change_in_the_work_function_eV": -0.31, "adatom's_rough_share_of_the_motion_along_the_path": 0.32, "atoms_around_the_adatom_A": "In 0.00 0.00 0.00; Au -2.37 -0.95 -0.28; Au 1.72 -0.71 -1.93; Au 0.25 1.94 -1.91; Au -2.67 1.73 -1.83; Au 0.20 -3.17 -1.89; Au 3.12 1.88 -1.91"}, "end of the exchange": {"nearest_neighbours_A": "1 Au at 2.68, 2 Au at 2.80, 2 Au at 2.92, 2 Au at 3.04, 1 Au at 3.12, 2 Au at 3.18", "height_over_the_clean_slab's_outermost_atom_A": 0.23, "most_displaced_atom_of_the_slab": "Au, by 2.72 Å, with its neighbours 1 In at 2.68, 2 Au at 2.69 Å", "place": "in the place of the atom that it pushed out", "adatom's_Bader_charge_e": 0.92, "adatom's_Hirshfeld_moment_muB": 0.0, "change_in_the_work_function_eV": -0.26, "atoms_around_the_adatom_A": "In 0.00 0.00 0.00; Au -1.72 -1.00 1.79; Au 1.32 2.46 -0.20; Au 2.79 -0.09 -0.20; Au 1.33 -2.59 -0.25; Au -1.58 2.45 -0.24; Au -0.15 1.57 -2.59; Au 1.29 -0.91 -2.59; Au -1.56 -0.90 -2.55; Au -3.17 -0.01 -0.26; Au -1.60 -2.73 -0.26; Au 2.76 1.59 -2.61"}, "other site 1": {"energy_over_the_lowest_site_eV": 0.023, "place": "an hcp hollow (above an atom of the second layer)", "nearest_neighbours_A": "3 Au at 2.84", "height_over_the_clean_slab's_outermost_atom_A": 2.29, "most_displaced_atom_of_the_slab": "Au, by 0.06 Å", "adatom's_Bader_charge_e": 0.59, "adatom's_Hirshfeld_moment_muB": 0.0, "change_in_the_work_function_eV": -0.43, "atoms_around_the_adatom_A": "In 0.00 0.00 0.00; Au 1.49 0.86 -2.26; Au 0.00 -1.73 -2.26; Au -1.50 0.86 -2.26; Au 0.00 3.35 -2.28; Au 2.90 -1.68 -2.28; Au -2.90 -1.68 -2.28"}}, "clean_surface": {"work_function_eV": {"r²SCAN+rVV10": 5.18, "PBEsol": 5.23, "RPBE": 4.95}, "top_layer's_d_band_centre_from_the_Fermi_level_eV": {"r²SCAN+rVV10": {"Au": -3.71}}}, "free_atom": {"moment_muB": {"r²SCAN+rVV10": 1.0, "PBEsol": 1.0, "RPBE": 1.0}}, "run_times": ["r²SCAN+rVV10 relaxation of a bulk metal in the DFT code (1 atoms): 8 s on 8 vCPUs (AMD EPYC).", "r²SCAN+rVV10 relaxation of a clean slab (64 atoms): 400 s on 16 vCPUs (AMD EPYC).", "search for sites and paths on the learned potential PET-MAD-S v1.6.0 (65 atoms): 196 s on 8 vCPUs (AMD EPYC).", "r²SCAN+rVV10 single points that steer the search in the DFT code, 6 runs (65 atoms): 10 to 19 s each on one H100.", "search for sites and paths on the learned potential PET-MAD-S v1.6.0, corrected to the DFT points so far, 5 runs (65 atoms): 123 to 268 s each on 8 vCPUs (AMD EPYC, Intel Xeon).", "r²SCAN+rVV10 points that settle a minimum, and its search for lower states, in the DFT code, 4 runs (65 atoms): 37 to 40 s each on one H100.", "r²SCAN+rVV10 points that settle a saddle, and its search for lower states, in the DFT code, 3 runs (65 atoms): 38 to 45 s each on one H100.", "r²SCAN+rVV10 single point of a clean slab, with the search for lower states, in the DFT code (64 atoms): 299 s on 16 vCPUs (AMD EPYC).", "r²SCAN+rVV10 states of a free atom in the DFT code (1 atoms): 169 s on 8 vCPUs (AMD EPYC).", "r²SCAN+rVV10 single points for the adatom's vibrations in the DFT code, 2 runs (65 atoms): 22 to 29 s each on one H100.", "PBEsol relaxation of a bulk metal in the DFT code (1 atoms): 7 s on 8 vCPUs (AMD EPYC).", "PBEsol relaxation of a clean slab, 2 runs (64 atoms): 18 to 185 s each on 16 vCPUs (AMD EPYC).", "PBEsol single point of a clean slab, with the search for lower states, in the DFT code (64 atoms): 193 s on 16 vCPUs (AMD EPYC).", "PBEsol states of a free atom in the DFT code (1 atoms): 49 s on 8 vCPUs (AMD EPYC).", "PBEsol points that settle a minimum, and its search for lower states, in the DFT code, 2 runs (65 atoms): 22 to 29 s each on one H100.", "PBEsol points that settle a saddle, and its search for lower states, in the DFT code, 2 runs (65 atoms): 27 to 34 s each on one H100.", "RPBE relaxation of a bulk metal in the DFT code (1 atoms): 7 s on 8 vCPUs (AMD EPYC).", "RPBE relaxation of a clean slab, 2 runs (64 atoms): 19 to 195 s each on 16 vCPUs (AMD EPYC).", "RPBE single point of a clean slab, with the search for lower states, in the DFT code (64 atoms): 187 s on 16 vCPUs (AMD EPYC).", "RPBE states of a free atom in the DFT code (1 atoms): 86 s on 8 vCPUs (AMD EPYC).", "RPBE points that settle a minimum, and its search for lower states, in the DFT code, 2 runs (65 atoms): 32 s each on one H100.", "RPBE points that settle a saddle, and its search for lower states, in the DFT code, 2 runs (65 atoms): 31 to 45 s each on one H100."]}